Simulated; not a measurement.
{"formula": "Ca2NiN2", "space_group": "I4/mmm", "property": "Bader charges", "method": {"name": "r²SCAN, with Bader's analysis of the density", "program": "our DFT code", "known_error": "In our tests on over 100 crystals, our DFT code's and VASP's mean charges of an element differed by 0.01 e in the median, and by about 0.3 e at most, in perchlorates, where our DFT code's match a calculation with all the electrons."}, "notes": ["A Bader charge is not an oxidation state: in a salt it's usually smaller, and in an alloy it also counts how the atoms share the space.", "Our own script averages the atoms' charges, and gives any maximum of the density on a bond between two like atoms of a non-metal or metalloid to those atoms.", "The remaining notes are on the crystal's structure and ground state.", "r²SCAN can choose the wrong magnetic order, or give one to a crystal that really has none."], "caution": "The crystal's structure or ground state is in some doubt; see the notes after the results.", "structure": {"cell": {"a": 3.558, "c": 12.084}, "sites": [["Ca", "4e", 0, 0, 0.3473], ["Ni", "2a", 0, 0, 0], ["N", "4e", 0, 0, 0.1444]], "relaxed_in": "r²SCAN", "starting_structure": "a measured one from the Crystallography Open Database"}, "values": {"mean_charges_e": {"Ca": 1.47, "Ni": 0.3, "N": -1.62}, "mean_basin_volumes_Å3": {"Ca": 12.6, "Ni": 18.0, "N": 16.7}}, "ground_state": {"method": "r²SCAN", "program": "our DFT code", "energy_above_hull_meV_per_atom": 0, "magnetic_order": "antiferromagnetic"}, "notes_on_the_results": {"notes": ["The remaining notes are on the crystal's structure and ground state.", "Without a U, the gap in r²SCAN of a compound with moments on an open d shell can be several times too narrow."]}, "run_times": {"this_property": ["Our DFT code, r²SCAN single point with Bader charges (10 atoms, 256 k-points, spin-polarised): 15 s on 4 vCPUs (AMD EPYC)."]}}